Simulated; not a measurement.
{"formula": "MgZr2Ir2", "space_group": "P4/mbm", "property": "relaxed structure and formation energy", "method": {"name": "r²SCAN", "program": "dft", "known_error": "On alloys and other crystals with few anions or none in our tests, it missed measured formation enthalpies by 0.05 eV per atom and volumes by 1.5% on average. Its competing phases and elements may have used any of our builds. Put on one zero, their energies agreed within 0.13 meV per atom in nine of ten, but about one magnetic run in fifty ended in another state."}, "notes": ["A learned potential took the relaxation's first steps, and DFT finished it. No distortion of lower symmetry was looked for, except any that an order of spins or orbitals brings, so the crystal may be unstable against one.", "The values with spin–orbit coupling rest on a further run, with no atom moved. All the others leave it out.", "The hull is built from a list of measured and predicted phases of these elements, in the same method. Most of those were relaxed by a learned potential and then loosely by DFT, which in a few left the potential's cell as it was.", "In our tests the cohesive energies of 22 transition metals missed by 0.4 eV per atom on average, and a compound carries its elements' errors in proportion.", "The states at the Fermi level are averaged over about 0.1 eV.", "The formation energy is relative to hcp Mg, ω-Zr (lower in r²SCAN than its usual form) and fcc Ir.", "Our list of phases has no other structure of this formula, so none was compared."], "structure": {"cell": {"a": 7.745, "c": 3.164}, "sites": [["Mg", "2a", 0, 0, 0], ["Zr", "4h", 0.1575, 0.6575, 0.5], ["Ir", "4g", 0.3607, 0.8607, 0]], "relaxed_in": "r²SCAN", "before_relaxation": {"source": "a calculated one from the Alexandria database", "space_group": "P4/mbm", "cell": {"a": 7.807, "c": 3.167}, "sites": [["Mg", "2a", 0, 0, 0], ["Zr", "4h", 0.1587, 0.6587, 0.5], ["Ir", "4g", 0.3624, 0.8624, 0]]}}, "values": {"formation_energy_eV_per_atom": -0.746, "energy_above_hull_meV_per_atom": 54, "cohesive_energy_eV_per_atom": 6.21, "band_gap_eV": 0.0, "states_at_fermi_level_per_eV_per_atom": 0.68, "unenhanced_sommerfeld_coefficient_mJ_per_K2_per_mol_of_atoms": 1.6, "density_g_per_cm3": 10.34, "volume_Å3_per_atom": 18.98, "magnetic_order": "none", "formation_energy_with_spin_orbit_eV_per_atom": -0.739, "band_gap_with_spin_orbit_eV": 0.0, "states_at_fermi_level_with_spin_orbit_per_eV_per_atom": 0.69, "dimensions_of_bonding": 3, "is_polar": false, "nearest_neighbours_Å": {"Zr–Ir": 2.73, "Mg–Ir": 2.99}, "neighbours": {"Mg": "4 Ir at 2.99 Å, 2 Mg at 3.16 Å and 8 Zr at 3.32 Å", "Zr": "6 Ir (2 at 2.73 and 4 at 2.79 Å), 3 Zr (2 at 3.16 and 1 at 3.45 Å) and 4 Mg at 3.32 Å", "Ir": "6 Zr (2 at 2.73 and 4 at 2.79 Å), 2 Mg at 2.99 Å and 3 Ir (1 at 3.05 and 2 at 3.16 Å)"}, "lowest_mixture_of_other_formulas": [{"formula": "MgZrIr", "space_group": "Pnma", "share_of_atoms": 0.6, "formation_energy_eV_per_atom": -0.685, "structure_is_by_analogy": true}, {"formula": "ZrIr", "space_group": "Cmcm", "share_of_atoms": 0.4, "formation_energy_eV_per_atom": -0.972, "structure_is_from": "the Materials Project"}], "energy_above_that_mixture_meV_per_atom": 54}, "notes_on_the_results": {"notes": ["No lower state came from starting with parallel or opposed spins. The first, coarse run had moments, which died in the relaxation."]}, "run_times": {"relaxation_and_ground_state": ["The learned potential PET-MAD, first guess at the structure, which DFT may not use (10 atoms): 12 s on 4 vCPUs (AMD EPYC).", "r²SCAN single point, 8 runs (10 atoms): from 14 s (192 k-points, light settings) to 46 s (192 k-points, spin-polarised, light settings) on 4 vCPUs (Intel Xeon), summing to 3.4 min.", "r²SCAN single point, 3 runs (20 atoms, 96 k-points, spin-polarised, light settings): 16 to 25 s each on 16 vCPUs (Intel Xeon), summing to 59 s.", "r²SCAN relaxation, 3 runs (10 atoms): from 15 s (450 k-points, 4 steps) to 29 s (192 k-points, spin-polarised, 5 steps) on 16 vCPUs (Intel Xeon), summing to 65 s.", "r²SCAN single point with band energies (10 atoms, 224 k-points, bands at 138 k-points): 10 s on 16 vCPUs (Intel Xeon).", "r²SCAN single point with density of states (10 atoms, 108 k-points, 864-point k-mesh for the density of states): 32 s on 4 vCPUs (Intel Xeon).", "r²SCAN+SOC single point with density of states (10 atoms, 108 k-points, 864-point k-mesh for the density of states): 25 s on 16 vCPUs (Intel Xeon).", "Together these used 59 vCPU-minutes."]}}